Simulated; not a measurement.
{"formula": "Rb2K2RuO4", "space_group": "C2/m", "property": "altermagnetism and spin splitting", "method": {"name": "r²SCAN", "program": "dft", "known_error": "Its classing of a given order agreed with a second analysis for all 137 antiferromagnets in our tests, so it is as sure as the calculated order and structure."}, "notes": ["These values belong to the calculated collinear order, which may well not be the real one, and another order would have others.", "In the calculated order, spins are opposed in half of the Ru–Ru pairs at 5.57 Å and in all at 6.34 Å. The real crystal's pattern can be another.", "The remaining notes are on the crystal's structure and ground state.", "r²SCAN can choose the wrong magnetic order, or give one to a crystal that really has none."], "caution": "The crystal's structure or ground state is in some doubt; see the notes after the results.", "structure": {"cell": {"a": 9.158, "b": 6.342, "c": 6.399, "beta": 103.88}, "sites": [["Rb", "4i", 0.1897, 0, 0.5837], ["K", "4i", 0.3721, 0, 0.121], ["Ru", "2a", 0, 0, 0], ["O", "8j", 0.0977, 0.2107, 0.1933]], "relaxed_in": "r²SCAN", "starting_structure": "a calculated one, made by putting other elements into a structure from the Materials Project or the Crystallography Open Database and relaxing it with the learned potential PET-OMat"}, "values": {"is_altermagnet": false, "largest_spin_moment_within_a_sphere_μB": 0.99}, "ground_state": {"method": "r²SCAN", "program": "dft", "energy_above_hull_meV_per_atom": 11, "magnetic_order": "antiferromagnetic", "kind_of_order_is_decided_in_this_method": false}, "notes_on_the_results": {"notes": ["It isn't an altermagnet, since a translation takes one spin's atoms to the other's, which makes the two spins' bands the same at every k-point. None of the orders that were searched is one.", "The remaining notes are on the crystal's structure and ground state.", "The magnetic order is undecided, since the lowest states are too close to rank with confidence.", "The gap depends on the order: in r²SCAN and on the same k-points, another state, with a net moment of 2.0 μB per formula unit, has a gap that is 0.13 eV narrower.", "Without a U, the gap in r²SCAN of a compound with moments on an open d shell can be several times too narrow.", "The ground state leaves out spin–orbit coupling, which is strong on Ru, and can change or remove the moments, and with them the order and any gap."]}}